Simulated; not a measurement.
{"formula": "TeSe2", "space_group": "R-3m", "property": "lattice thermal conductivity", "of": {"temperature_K": 600}, "method": {"name": "the phonons' Boltzmann equation by relaxation times, with three-phonon and isotope scattering, and wave-like tunnelling between branches, on forces from r²SCAN+rVV10", "program": "The DFT code and phono3py 4.13, with our own scripts for the force constants", "known_error": "In our tests near 300 K, some in PBEsol, crystals that were too anharmonic for this method or had imaginary modes came out at 0.3 to 4 times the measured value."}, "notes": ["An element's sites are numbered in the order in which the structure lists them.", "Wavevectors q are in the reciprocal axes of the conventional cell.", "The values leave out spin–orbit coupling.", "The remaining notes are on the crystal's structure and ground state.", "The ground state's two gaps alone don't show whether spin–orbit coupling has inverted the bands.", "With spin–orbit coupling a gap in r²SCAN+rVV10 is usually too narrow, unless the bands are inverted, so it needn't be nearer the real one than the gap without."], "caution": "Some of these results are doubtful; see the notes after them.", "values": {"conductivity_W_per_m_K": null}, "structure": {"cell": {"a": 3.937, "c": 37.108}, "sites": [["Te", "3a", 0, 0, 0], ["Te", "3b", 0, 0, 0.5], ["Se", "6c", 0, 0, 0.1217], ["Se", "6c", 0, 0, 0.2884]], "relaxed_in": "r²SCAN+rVV10", "starting_structure": "a calculated one from the Alexandria database"}, "ground_state": {"method": "r²SCAN+rVV10", "program": "dft", "energy_above_hull_meV_per_atom": 14, "magnetic_order": "none"}, "notes_on_the_results": {"notes": ["The conductivity isn't settled, since the fitted force constants give imaginary phonons, among them one of 18i cm⁻¹ at q = (1/3, 1/3, 0) (in the Brillouin zone of R-3m), with 64% of its kinetic energy on Se (64% on Se2) and 36% on Te (36% on Te1), so the crystal may be unstable at 0 K in this method, though the error from the fit or the k-points can be as large in a soft mode.", "With the imaginary modes simply left out, phono3py gives 0.93 W/(m K) at 600 K, as a mean over directions, with principal values from 0.32 to 1.2. That is by relaxation times and tunnelling, and without four-phonon scattering. It may be far off, and counts as no value. In our test in DFT, five real crystals with modes of up to 110i cm⁻¹ came out at 0.3 to 1.9 times their measured conductivities.", "A separate calculation of its harmonic spectrum, by frozen waves, found no imaginary mode at its own wavevectors.", "The remaining notes are on the crystal's structure and ground state.", "The crystal's relaxation began in space group C2/m with 6 atoms in the primitive cell, and ended within 0.03 Å of the higher symmetry of space group R-3m.", "The crystal lies 14 meV per atom above another structure of this formula, one from the Materials Project in space group C2, whose strongest bonds, judged by their lengths, form chains.", "In r²SCAN+rVV10, a gap as narrow as this crystal's is often half the real one, or less."]}, "run_times": {"this_property": ["Drawing of randomly displaced supercells: 1 s on 4 vCPUs (Intel Xeon).", "r²SCAN+rVV10 single point, 128 runs: from 10 s (18 atoms, 32 k-points) to 53 s (30 atoms, 54 k-points) on 16 vCPUs, summing to 48 min.", "phono3py, harmonic phonons, after a fit of force constants to given forces (6 atoms, 2,025 q-points): 8 s on 16 vCPUs (AMD EPYC).", "phono3py, phonon Boltzmann transport by relaxation times with three-phonon scattering, after a fit of force constants to given forces (6 atoms, 2,025 q-points): 97 s on 16 vCPUs (AMD EPYC).", "Together these used 13 vCPU-hours."]}}